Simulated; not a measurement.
{"formula": "Sr2Cu4GeSi3", "space_group": "P-4m2", "property": "optical response and colour of a metal", "method": {"name": "r²SCAN", "program": "dft", "known_error": "In our tests on 21 metals, its reflectance near 633 nm missed the measured one by 4 percentage points in the median, but by 19 to 28 in copper, TiN and AuAl₂, and in an earlier test by 38 in VN."}, "notes": ["The spectrum is that of independent particles, without local fields or spin–orbit coupling. The free electrons' damping isn't calculated, but taken as 0.1 eV. The transitions between bands are smeared by 0.1 eV, and their lifetimes, which would smooth peaks and dips, are left out.", "A reflectance is a flat surface's at normal incidence, and the colour is that of its mirror reflection in daylight. They and ε are means over polarisations. The film is free-standing and has that mean ε, and the sunlight is AM1.5G. The sphere is far smaller than the wavelength, and a value for a range is a mean over photon energy. The dip is the lowest clear local minimum from 390 to 750 nm, and its place is only rough.", "r²SCAN puts the filled d bands of Cu too high, so any transitions from them begin too low, in a true metal by some tenths of an eV.", "The lowest plasmon is taken as the first energy at which ε₁ rises through zero with an ε₂ under 2, or under 5 if that zero is sharp. The strongest peak of energy loss can lie far higher. Over 8 eV ε₁ often grazes zero, so the plasmon can be many eV wide, and another zero could have counted. Its energy hasn't been tested against measurement."], "values": {"unscreened_plasma_energy_of_free_electrons_eV": 5.77, "least_unscreened_plasma_energy_over_polarisations_eV": 4.69, "polarisation_of_plasmon_and_onset": "across c", "lowest_plasmon_eV": 14.12, "interband_onset_eV": null, "reflectance_percent": {"450 nm": 28, "550 nm": 52, "633 nm": 65, "650 nm": 66}, "permittivity_at_633_nm": {"ε1": -8.5, "ε2": 8.8}, "dip_in_reflectance": {"wavelength_nm": 450, "reflectance_percent": 28}, "interband_ε2": {"0.5 eV": 47, "0.75 eV": 26, "1 eV": 17, "1.25 eV": 20, "1.5 eV": 15, "2 eV": 7.9, "3 eV": 9.5, "5 eV": 8.0}, "plasmonic_quality_−ε1/ε2_at_633_nm": 0.97, "colour_CIELAB": {"L*": 78, "a*": 2, "b*": 25, "C*": 25}, "sunlight_absorbed_by_an_opaque_piece_percent": 36, "daylight_through_a_10_nm_film_percent": 48, "width_of_hyperbolic_range_eV": 0.0, "absorption_of_a_small_sphere_in_water_um2_per_um3": {"400 to 700 nm": 27, "700 to 1350 nm": 5.6}, "mean_interband_ε2_from_800_to_2500_nm": 23}, "structure": {"cell": {"a": 4.166, "c": 10.104}, "sites": [["Sr", "2g", 0, 0.5, 0.2459], ["Cu", "1a", 0, 0, 0], ["Cu", "1b", 0.5, 0.5, 0], ["Cu", "2g", 0, 0.5, 0.6325], ["Ge", "1c", 0.5, 0.5, 0.5], ["Si", "1d", 0, 0, 0.5], ["Si", "2g", 0, 0.5, 0.8775]], "relaxed_in": "r²SCAN", "starting_structure": "a calculated one from the Alexandria database"}, "ground_state": {"method": "r²SCAN", "program": "dft", "energy_above_hull_meV_per_atom": 82, "magnetic_order": "none"}, "notes_on_the_results": {"notes": ["The free electrons' plasma energy is 5.77 eV (6.2 across c and 4.7 along c). The plasmon is given for light polarised across c, where the crystal conducts best. That polarisation's ε₁ first rises through zero at 2.67 eV, but with an ε₂ of 6.1 that is too damped to count as a plasmon. The lowest zero that is sharp, or has little loss, is the plasmon at 14.12 eV.", "Up to 8 eV, the mean ε₂ of the transitions between bands has a local peak of 11 at 3.9 eV. For light polarised across c, the ε₂ of the transitions between bands is already over 1 at 0.3 eV, the lowest energy that is looked at, so no onset is given. A clear window, in which it stays under 1 just above the plasmon, is looked for only where the plasmon lies under 5 eV.", "At 633 nm, by axis, ε is −10 + 10i across c and −4.7 + 6.4i along c. Depending on the polarisation, it reflects 69% across c and 55% along c, a contrast of 14 points.", "Between 0.5 and 5 eV, a small sphere of it in water absorbs with its most prominent peak at 2.48 eV, where its cross-section for each volume is 40 μm² per μm³ and ε is −2.9 + 6.0i for the polarisation that absorbs most. By 5 eV that cross-section has risen further, to 67. The sphere's plasmon needs ε₁ near −3.5 and a small ε₂.", "From 3.85 eV to 4.66 eV, ε₁ is negative for one polarisation and positive for another, and that is the widest of several such stretches. But to count as hyperbolic it has to be larger in size than ε₂ in both, and no such range is 0.05 eV wide. Within that stretch it comes nearest at 3.97 eV, where ε is −1.6 + 11i across c and 1.8 + 11i along c."]}, "run_times": {"this_property": ["r²SCAN single point with independent-particle optics (10 atoms, 384 k-points, 192-point k-mesh for the optics, 125 bands, k·p interpolation between the k-points): 1.7 min on 4 vCPUs (AMD EPYC)."]}}